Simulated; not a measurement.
{"formula": "Cr2Mn3C2", "space_group": "C2/c", "property": "magnetic ground state among collinear orders", "method": {"name": "r²SCAN", "program": "dft", "known_error": "On metals of V to Ni other than oxides and halides in our tests, it told rightly whether a magnet has a net moment or is an antiferromagnet in 82 of 96, made strong magnets' net moments 14% too large on average, and gave moments to 13 of 22 that have no magnetic order. Its competing phases and elements may have used any of our builds. Put on one zero, their energies agreed within 0.13 meV per atom in nine of ten, but about one magnetic run in fifty ended in another state."}, "notes": ["The moments are spins alone, and a site's is that within a sphere whose radius is about 0.4 of its atom's shortest bond.", "A label such as Mn1 counts that element's sites, in the structure's order.", "Moments that are too large can reverse the polarisation's sign, as they do in iron.", "r²SCAN puts the magnetic metals Cr, Fe and Co too low in energy beside many of their compounds, so one that has been made can seem unstable, most of all where that element is among its competing phases.", "In our tests r²SCAN made most magnetic metals' net moments too large, a few by over half. A weak moment can be several times too large, and even a large one may not be real."], "caution": "Some of these results are doubtful; see the notes after them.", "structure": {"cell": {"a": 11.743, "b": 4.753, "c": 5.171, "beta": 97.48}, "sites": [["Cr", "8f", 0.1007, 0.0875, 0.4239], ["Mn", "4e", 0, 0.5899, 0.25], ["Mn", "8f", 0.2104, 0.4099, 0.8072], ["C", "8f", 0.1069, 0.3052, 0.0897]], "relaxed_in": "r²SCAN", "starting_structure": "a calculated one, made by putting other elements into a structure from the Materials Project or the Crystallography Open Database and relaxing it with the learned potential PET-OMat"}, "values": {"magnetic_order": "ferrimagnetic", "kind_of_order_is_decided_in_this_method": true, "net_moment_μB_per_formula_unit": 3.04, "magnetisation_T": 0.5, "site_moments_μB": {"Cr": -2.03, "Mn1": 1.91, "Mn2": 2.78, "C": -0.08}, "spin_polarisation_at_fermi_level_percent": -7, "list_of_orders": [{"order": "the ground state's order (spins opposed in none of the Mn1–Mn2 pairs at 2.45 Å, all of the Cr–Mn2 pairs at 2.60 Å and all of the Cr–Mn1 pairs at 2.67 Å)", "energy_meV_per_magnetic_atom": 0}, {"order": "spins opposed in half of the Mn1–Mn2 pairs at 2.45 Å, all of the Cr–Mn2 pairs at 2.60 Å and half of the Cr–Mn1 pairs at 2.67 Å", "energy_meV_per_magnetic_atom": 44}, {"order": "spins opposed in 1/4 of the Mn1–Mn2 pairs at 2.45 Å, 3/4 of the Cr–Mn2 pairs at 2.60 Å and all of the Cr–Mn1 pairs at 2.67 Å", "energy_meV_per_magnetic_atom": 66}, {"order": "spins opposed in all of the Mn1–Mn2 pairs at 2.45 Å, all of the Cr–Mn2 pairs at 2.60 Å and none of the Cr–Mn1 pairs at 2.67 Å", "energy_meV_per_magnetic_atom": 100}]}, "ground_state": {"method": "r²SCAN", "program": "dft", "energy_above_hull_meV_per_atom": 98}, "notes_on_the_results": {"notes": ["By their coarse meshes of k-points, the list's energies can be several meV off.", "The polarisation is averaged over about 0.1 eV, and is negative since it favours the minority spin.", "Spins are parallel out to 2.58 Å, and opposed in all of the Cr–Mn2 pairs at 2.60 Å and in none of the Mn2–Mn2 pairs at 2.65 Å.", "This is the lowest state found from 87 collinear starts. The list's distances and energies, per Cr or Mn atom, are from rougher runs with fewer k-points, on the structure relaxed from parallel spins. Some spins of a parallel start turned over by themselves, so there is no relaxed parallel state to compare with. The list leaves out further states, from +67 up."]}}